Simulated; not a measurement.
{"material": "ZrO2 with Ba on 3.12% of the cation sites and compensating vacancies on 1.56% of the O sites, as a (001) film at +2% biaxial strain", "wanted": "its permittivity, stiffness and piezoelectric constants", "series": ["Fluorite oxides with 1 Ba on cation sites and 1 anion vacancy, in a cell of 32 formula units, as a (001) film at +2% strain: the host changes", "ZrO2 with 1 X on cation sites and 1 anion vacancy, in a cell of 32 formula units, as a (001) film at +2% strain: the element X changes", "ZrO2 with 1 Ba on cation sites and 1 anion vacancy, in a cell of 32 formula units, as a (001) film: the strain changes", "ZrO2 with n Ba on cation sites and n anion vacancies, in a cell of 32 formula units, as a (001) film at +2% strain: the number n changes"], "method": "Plane-wave PAW DFT in our DFT code, at 0 K, in a neutral periodic cell of 32 formula units, Zr31BaO63, with a smooth cutoff centred at 570 eV (510 in HSE06). Structures were searched with the learned potential PET-MAD, and relaxed on the forces of r²SCAN+rVV10. The cations are in one fixed quasi-random arrangement. Vacancies and guest anions are on the lowest sites that a search of each stress-free phase found. The search for the tetragonal phase leans against forms in which Hf and Zr lose their eighth bond, so such a form can lie lower. The film is a bulk cell with no surfaces, whose plane is held at this strain from the same composition's stress-free polar phase (positive is tensile). It can stretch and shear out of that plane. The other phases are clamped to that plane, each in the lowest of the orientations that fit it best. One that wasn't found may last in an orientation that fits less well. Values in r²SCAN, PBEsol and LDA are each relaxed again in that functional, on its own lattice. Gaps are between the last filled and the first empty level on four k-points that include Γ, after a search for lower electronic states, and HSE06's are on the r²SCAN+rVV10 structures. Optical permittivities and Born charges are by perturbation theory, on k-points that our DFT code refines. The ions' harmonic response, the stiffness and the Berry phases are by finite differences on the k-point (¼, ¼, ¼).", "definitions": "Permittivities are relative and at fixed strain, stiffnesses are at fixed field, and piezoelectric constants are the proper ones. All are those of one domain, with no part from moving walls, hopping defects or a change of phase. Axes 1, 2 and 3 are x, y and z, which lie along or near each cell's a, b and c. In the polar phase a is the long axis, and c points along the polarisation as counted from the fluorite structure. The tetragonal phase has a cell like the fluorite's, and its fourfold axis is that of its largest shift, which is usually a. d33f is along the normal of the film, with the plane across it clamped. A mean is a third of the trace. Stiffnesses are the slopes of the stress in the strained state, and C13 is that of σ3. The effective polar frequency is that at which one vibration with all the Born charges' strength would give the ions' part of the permittivity. The shifts are means along axis 3, for a field or a strain along it, and linearity is tested only there. Coordinations are Hoppe's effective ones.", "known_errors": ["Mean errors of r²SCAN+rVV10 against measurements at room temperature, with marks that were set beforehand: monoclinic and polar fluorites' static permittivity, 17% on 4 values (mark 25%); bulk yttria-stabilised zirconia's static permittivity, 21% on 4 values (mark 20%) and 44% on 1 change with doping, which misses; doped tetragonal and cubic films' static permittivity, 41% on 6 values (mark 25%), which misses; yttria-stabilised zirconia's optical permittivity, 9% on 1 value (mark 10%).", "For HfO2 and its alloys alone, the sizes were off by these amounts: static permittivity −31 to +145% (8 values).", "For ZrO2 and its alloys alone, the sizes were off by these amounts: static permittivity −11 to +27% (6 values); optical permittivity +9% (1 value).", "Laboratories differ by up to about half on these permittivities. Stiffnesses, piezoelectric constants, strained films and uncompensated vacancies weren't checked against measurements.", "Against denser k-meshes, in one or two doped cells, the semilocal permittivities, stiffnesses and e33 moved by 0.2% at most, and the shears' e by under 2%, but the one k-point splits tetragonal HfO2's two equal principal values by up to 6%.", "In 16 polar cells VASP, along our DFT code's patterns of shifts, differed on average by 2.9% in the ions' part of ε33, 3.7% in e33 and 0.6% in C33.", "In 3 doped hafnias, the standard deviation between two or three quasi-random arrangements was 0 to 2% in the monoclinic phase's mean static permittivity, 1 to 5% in the polar one's, 18 to 39% in the tetragonal one's and 7 to 43% in e33.", "In 5 doped zirconias, the standard deviation between two or three quasi-random arrangements was 0 to 1% in the monoclinic phase's mean static permittivity, 1 to 10% in the polar one's, 2 to 7% in the tetragonal one's and 3 to 32% in e33."], "phases": {"polar orthorhombic (Pca2₁)": {"mean_static_permittivity": {"r²SCAN+rVV10": 28.1, "r²SCAN": 29.4, "PBEsol": 29.7, "LDA": 27.2}, "static_permittivity_normal_to_the_film": {"r²SCAN+rVV10": 29.9, "r²SCAN": 31.4, "PBEsol": 31.0, "LDA": 28.4}, "static_permittivity_11_22_33": {"r²SCAN+rVV10": [23.2, 31.0, 29.9], "r²SCAN": [23.5, 33.2, 31.4], "PBEsol": [24.8, 33.3, 31.0], "LDA": [23.4, 29.8, 28.4]}, "mean_optical_permittivity": {"r²SCAN+rVV10": 5.01, "r²SCAN": 4.97, "PBEsol": 5.47, "LDA": 5.46}, "e33_C_per_m2": {"r²SCAN+rVV10": -2.18, "r²SCAN": -2.13, "PBEsol": -2.11, "LDA": -2.26}, "e31_C_per_m2": {"r²SCAN+rVV10": -3.03, "r²SCAN": -3.58, "PBEsol": -2.91, "LDA": -2.19}, "e32_C_per_m2": {"r²SCAN+rVV10": -2.41, "r²SCAN": -2.52, "PBEsol": -2.32, "LDA": -2.12}, "e15_C_per_m2": {"r²SCAN+rVV10": -0.59, "r²SCAN": -0.71, "PBEsol": -0.6, "LDA": -0.44}, "e24_C_per_m2": {"r²SCAN+rVV10": 0.47, "r²SCAN": 0.4, "PBEsol": 0.5, "LDA": 0.55}, "d33f_pm_per_V": {"r²SCAN+rVV10": -6.75, "r²SCAN": -6.62, "PBEsol": -6.76, "LDA": -7.07}, "C11_C22_C33_GPa": {"r²SCAN+rVV10": [235, 326, 325], "r²SCAN": [185, 320, 324], "PBEsol": [233, 316, 314], "LDA": [294, 337, 321]}, "C23_C13_C12_GPa": {"r²SCAN+rVV10": [99, 66, 64], "r²SCAN": [97, 49, 44], "PBEsol": [98, 69, 68], "LDA": [105, 91, 96]}, "C44_C55_C66_GPa": {"r²SCAN+rVV10": [78, 63, 90], "r²SCAN": [75, 50, 82], "PBEsol": [73, 59, 86], "LDA": [79, 73, 98]}, "gap_eV": {"r²SCAN+rVV10": 4.06, "r²SCAN": 4.12, "PBEsol": 3.58, "LDA": 3.54, "HSE06": 5.14}, "lattice_constants_A": {"r²SCAN+rVV10": [5.397, 5.164, 5.052], "r²SCAN": [5.414, 5.176, 5.071], "PBEsol": [5.382, 5.154, 5.038], "LDA": [5.337, 5.117, 4.991]}, "what_explains_them_in_r²SCAN+rVV10": {"angles_deg": [90.1, 90.1, 90.0], "volume_per_cation_site_A3": 35.2, "density_g_per_cm3": 5.857, "by_element": {"Ba": {"coordination": 7.0, "bond_A": 2.619, "bader_charge_e": 1.54, "mean_born_charge_e": 2.84, "shift_against_O_pm_per_MV_per_cm": 0.67, "shift_against_O_pm_per_percent_of_strain": -2.34}, "Zr": {"coordination": 6.4, "bond_A": 2.152, "bader_charge_e": 2.69, "mean_born_charge_e": 5.35, "shift_against_O_pm_per_MV_per_cm": 1.09, "shift_against_O_pm_per_percent_of_strain": -1.49}, "O": {"coordination": 3.2, "bond_A": 2.153, "bader_charge_e": -1.35, "mean_born_charge_e": -2.68}}, "mean_stress_in_the_plane_GPa": 7.4, "anions'_mean_polar_shift_A": 0.261, "vacancies'_and_guest_anions'_sites": [{"what": "anion vacancy", "bonded_sites": ["Ba", "Zr", "Zr"], "nearest_dopant_A": 2.1}], "effective_polar_frequency_per_cm": 278, "ions'_part_of_the_permittivity_33": {"linear": 25.0, "between fields of ±1 MV/cm": 25.0}, "with_the_ions_clamped": {"e33_C_per_m2": 0.57, "C33_GPa": 393}, "ions'_part_of_e33_C_per_m2": {"linear": -2.75, "between strains of ±0.5%": -2.76}}}, "tetragonal (P4₂/nmc)": {"not_found": "It distorted past our own limits for counting it as that phase. It ended 0.41 Å rms from the pure tetragonal phase, with 7 atoms over 0.7 Å from its sites, and 33% of the way to the antipolar phase."}, "monoclinic (P2₁/c)": {"orientation": "It has its long axis (when stress-free) in the film's plane and its twofold axis in the film's plane.", "mean_static_permittivity": {"r²SCAN+rVV10": 19.9, "r²SCAN": 20.5, "PBEsol": 20.9, "LDA": 19.6}, "static_permittivity_normal_to_the_film": {"r²SCAN+rVV10": 22.2, "r²SCAN": 22.7, "PBEsol": 23.3, "LDA": 21.9}, "static_permittivity's_principal_values": {"r²SCAN+rVV10": [16.9, 20.6, 22.3], "r²SCAN": [17.4, 21.2, 22.8], "PBEsol": [17.7, 21.5, 23.4], "LDA": [16.6, 20.1, 21.9]}, "mean_optical_permittivity": {"r²SCAN+rVV10": 4.83, "r²SCAN": 4.81, "PBEsol": 5.25, "LDA": 5.24}, "gap_eV": {"r²SCAN+rVV10": 4.17, "r²SCAN": 4.2, "PBEsol": 3.64, "LDA": 3.63, "HSE06": 5.25}, "lattice_constants_A": {"r²SCAN+rVV10": [5.397, 5.164, 5.167], "r²SCAN": [5.414, 5.176, 5.182], "PBEsol": [5.382, 5.154, 5.161], "LDA": [5.337, 5.117, 5.121]}, "what_explains_them_in_r²SCAN+rVV10": {"angles_deg": [90.2, 99.4, 90.0], "volume_per_cation_site_A3": 35.51, "density_g_per_cm3": 5.806, "by_element": {"Ba": {"coordination": 5.8, "bond_A": 2.542, "bader_charge_e": 1.54, "mean_born_charge_e": 2.91, "shift_against_O_pm_per_MV_per_cm": 0.87}, "Zr": {"coordination": 6.6, "bond_A": 2.137, "bader_charge_e": 2.68, "mean_born_charge_e": 5.29, "shift_against_O_pm_per_MV_per_cm": 0.66}, "O": {"coordination": 3.3, "bond_A": 2.14, "bader_charge_e": -1.34, "mean_born_charge_e": -2.65}}, "mean_stress_in_the_plane_GPa": -0.5, "vacancies'_and_guest_anions'_sites": [{"what": "anion vacancy", "bonded_sites": ["Ba", "Zr", "Zr"], "nearest_dopant_A": 2.1}], "effective_polar_frequency_per_cm": 341, "ions'_part_of_the_permittivity_33": {"linear": 17.3, "between fields of ±1 MV/cm": 17.3}}}}, "changes": {"from": "ZrO2 with Ba on 3.12% of the cation sites and compensating vacancies on 1.56% of the O sites, as a (001) film at 0% biaxial strain", "the polar phase's static permittivity normal to the film": {"r²SCAN+rVV10": 2.2, "r²SCAN": 2.8, "PBEsol": 2.5, "LDA": 1.6, "methods_agree_on_the_sign": "yes"}, "the polar phase's e33, in C/m²": {"r²SCAN+rVV10": -0.57, "r²SCAN": -0.71, "PBEsol": -0.59, "LDA": -0.45, "methods_agree_on_the_sign": "yes"}, "the polar phase's d33 with its plane clamped, in pm/V": {"r²SCAN+rVV10": -2.15, "r²SCAN": -2.61, "PBEsol": -2.28, "LDA": -1.89, "methods_agree_on_the_sign": "yes"}}, "r²SCAN+rVV10_structure_of_the_polar_phase": {"cell_A": [[10.794, 0.0, 0.0], [0.0, 10.327, 0.0], [-0.011, -0.022, 10.105]], "fractional_positions": {"Ba": "0.0084 0.0258 0.0143", "Zr": "0.9820 0.9905 0.4986; 0.0128 0.7599 0.7551; 0.0135 0.7527 0.2464; 0.9822 0.4859 0.9959; 0.9817 0.4994 0.5035; 0.0144 0.2600 0.7408; 0.0079 0.2679 0.2713; 0.7676 0.9909 0.7493; 0.7608 0.9896 0.2502; 0.7402 0.7594 0.0022; 0.7345 0.7587 0.5006; 0.7631 0.4912 0.7506; 0.7624 0.4931 0.2480; 0.7276 0.2552 0.9978; 0.7287 0.2534 0.4979; 0.4864 0.9879 0.9988; 0.4822 0.9889 0.5013; 0.5174 0.7558 0.7511; 0.5142 0.7556 0.2503; 0.4889 0.4948 0.9991; 0.4840 0.4929 0.4973; 0.5144 0.2558 0.7474; 0.5112 0.2553 0.2501; 0.2638 0.9860 0.7538; 0.2641 0.9869 0.2547; 0.2392 0.7510 0.9968; 0.2306 0.7563 0.5005; 0.2651 0.4944 0.7448; 0.2622 0.4899 0.2473; 0.2529 0.2618 0.9877; 0.2358 0.2533 0.4973", "O": "0.8598 0.8537 0.8701; 0.8880 0.8580 0.6244; 0.8590 0.8609 0.3791; 0.8773 0.8400 0.1328; 0.9312 0.5895 0.8241; 0.8159 0.5946 0.5748; 0.9286 0.5906 0.3256; 0.8150 0.5835 0.0708; 0.8584 0.3553 0.8749; 0.8879 0.3629 0.6239; 0.8586 0.3578 0.3765; 0.8937 0.3490 0.1253; 0.9225 0.1007 0.7909; 0.8110 0.0875 0.5575; 0.9332 0.0901 0.3088; 0.7937 0.0962 0.0784; 0.6127 0.8904 0.8767; 0.6368 0.8891 0.6254; 0.6081 0.8884 0.3758; 0.6356 0.8893 0.1258; 0.6801 0.6539 0.8239; 0.5662 0.6553 0.5728; 0.6803 0.6543 0.3240; 0.5685 0.6557 0.0753; 0.6092 0.3904 0.8732; 0.6382 0.3880 0.6247; 0.6080 0.3892 0.3745; 0.6378 0.3879 0.1256; 0.6743 0.1538 0.8220; 0.5636 0.1542 0.5729; 0.6747 0.1552 0.3229; 0.5515 0.1583 0.0715; 0.3677 0.8558 0.8773; 0.3865 0.8590 0.6283; 0.3602 0.8544 0.3780; 0.3932 0.8617 0.1272; 0.4307 0.5951 0.8252; 0.3178 0.5940 0.5731; 0.4288 0.5890 0.3200; 0.3174 0.5859 0.0729; 0.3664 0.3616 0.8669; 0.3899 0.3581 0.6190; 0.3570 0.3564 0.3692; 0.3907 0.3589 0.1196; 0.4222 0.0974 0.8296; 0.3141 0.0917 0.5758; 0.4264 0.0912 0.3254; 0.2913 0.0887 0.0741; 0.1273 0.8770 0.8701; 0.1343 0.8939 0.6231; 0.1078 0.8874 0.3753; 0.1526 0.8636 0.1366; 0.1787 0.6472 0.8252; 0.0669 0.6571 0.5786; 0.1805 0.6492 0.3305; 0.0710 0.6374 0.0804; 0.1145 0.3859 0.8775; 0.1416 0.3881 0.6247; 0.1101 0.3965 0.3788; 0.1383 0.3512 0.1275; 0.1718 0.1495 0.8316; 0.0633 0.1629 0.5605; 0.1744 0.1527 0.3203"}}, "run_times": ["one phase's search with PET-MAD, and its r²SCAN+rVV10 relaxations in our DFT code, 3 runs (95 atoms): 400 to 775 s each on 4 vCPUs (AMD EPYC).", "one phase's search with PET-MAD, and its r²SCAN+rVV10 relaxations in our DFT code, 3 runs (95 atoms): 798 to 1,360 s each on 8 vCPUs (AMD EPYC).", "one phase's r²SCAN+rVV10 relaxations in our DFT code as a clamped film, with starts and steps from PET-MAD, 3 runs (95 atoms): 233 to 365 s each on 8 vCPUs (AMD EPYC, Intel Xeon).", "r²SCAN+rVV10 relaxations and responses to fields and strains, for 2 phases, in our DFT code (95 atoms): 2,565 s on 16 vCPUs (Intel Xeon 6975P-C).", "the phases relaxed again in r²SCAN, in our DFT code, with steps from PET-MAD (95 atoms): 101 s on 8 vCPUs (AMD EPYC).", "r²SCAN relaxations and responses to fields and strains, for 2 phases, in our DFT code (95 atoms): 1,963 s on 16 vCPUs (Intel Xeon).", "the phases relaxed again in PBEsol, in our DFT code, with steps from PET-MAD (95 atoms): 133 s on 8 vCPUs (AMD EPYC).", "PBEsol relaxations and responses to fields and strains, for 2 phases, in our DFT code (95 atoms): 960 s on 16 vCPUs (Intel Xeon).", "the phases relaxed again in LDA, in our DFT code, with steps from PET-MAD (95 atoms): 122 s on 8 vCPUs (Intel Xeon).", "LDA relaxations and responses to fields and strains, for 2 phases, in our DFT code (95 atoms): 907 s on 16 vCPUs (Intel Xeon).", "HSE06 single points in our DFT code, with a search for lower electronic states (95 atoms): 679 s on 16 vCPUs (Intel Xeon)."]}